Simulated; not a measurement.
{"formula": "SrBiCr2O6", "space_group": "P1", "property": "relaxed structure and formation energy", "method": {"name": "r²SCAN+U (U = 1 eV on Cr)", "program": "dft", "known_error": "On oxides and halides with a U in our tests, it missed measured formation enthalpies by 0.03 eV per atom and volumes by 1% on average. Its competing phases and elements may have used any of our builds. Put on one zero, their energies agreed within 0.13 meV per atom in nine of ten, but about one magnetic run in fifty ended in another state."}, "notes": ["A learned potential took the relaxation's first steps, and DFT finished it. No distortion of lower symmetry was looked for, except any that an order of spins or orbitals brings, so the crystal may be unstable against one.", "The values with spin–orbit coupling rest on a further run, with no atom moved and the spins started along c. All the others leave it out. In our tests on four compounds of Pb, formation energies lay 0.12 eV per atom below measured enthalpies on average without the coupling, and 0.03 below with it.", "The hull is built from a list of measured and predicted phases of these elements, in the same method. Most of those were relaxed by a learned potential and then loosely by DFT, which in a few left the potential's cell as it was.", "The energies of the metals with a U, and of O₂, F₂ and Cl₂, each have a shift that is fitted to measured formation enthalpies.", "A label such as Cr1 counts that element's sites, in the structure's order.", "The formation energy is relative to fcc Sr (ferromagnetic in r²SCAN, unlike the real metal; the moments lower that metal by about 8 meV per Sr atom), rhombohedral Bi, Cr's fitted energy and O₂'s fitted energy.", "Its gap is called direct or indirect in the zone of the magnetic cell, which is twice as large as the crystal's primitive cell and folds its bands.", "In our tests on oxides, the gap in r²SCAN with a U missed measured ones by 0.5 eV on average, and was about as often too wide as too narrow.", "r²SCAN+U can choose the wrong magnetic order, or give one to a crystal that really has none.", "With a U, an order of the d orbitals can distort a crystal far more than it really does."], "caution": "Some of these results are doubtful; see the notes after them.", "values": {"formation_energy_eV_per_atom": -2.238, "energy_above_hull_meV_per_atom": 40, "band_gap_eV": 0.33, "gap_is_direct": false, "least_direct_gap_eV": 0.5, "density_g_per_cm3": 7.1, "volume_Å3_per_atom": 11.61, "magnetic_order": "antiferromagnetic", "kind_of_order_is_decided_in_this_method": false, "net_moment_μB_per_formula_unit": 0.0, "formation_energy_with_spin_orbit_eV_per_atom": -2.192, "band_gap_with_spin_orbit_eV": 0.31, "dimensions_of_bonding": 3, "is_polar": true, "nearest_neighbours_Å": {"Cr–O": 1.84, "Bi–O": 2.24, "Sr–O": 2.51}, "neighbours": {"Sr": "12 O at 2.51 to 3.03 Å [distorted SrO₁₂ cuboctahedron]", "Bi": "10 O (6 at 2.24 to 2.61 and 4 at 2.99 to 3.15 Å) [2 more O at 3.21 to 3.22 Å]", "Cr1": "6 O at 1.95 to 2.02 Å [CrO₆ octahedron, angles 84 to 96°]", "Cr2": "6 O at 1.84 to 2.03 Å [CrO₆ octahedron, uneven bonds, angles 82 to 96°]", "O1": "2 Cr at 1.84 and 1.97 Å (164° apart), 2 Bi at 2.61 and 2.99 Å and 2 Sr at 2.63 and 2.88 Å", "O2, O4 and O6": "2 Cr at 1.95 to 2.03 Å (163 to 166° apart), 1 Bi at 2.24 to 2.40 Å and 2 Sr (1 at 2.51 to 2.54 and 1 at 2.94 to 3.03 Å)", "O3 and O5": "2 Cr at 1.86 to 2.02 Å (161 to 162° apart), 1 Bi at 2.34 to 2.50 Å and 2 Sr at 2.70 to 2.81 Å"}, "shortest_distances_of_other_pairs_Å": {"Bi–Cr": 3.04, "Sr–Cr": 3.27, "Sr–Bi": 3.64, "Cr–Cr": 3.77}, "lowest_mixture_of_other_formulas": [{"formula": "SrCr2O4", "space_group": "Pmmn", "share_of_atoms": 0.467, "formation_energy_eV_per_atom": -2.66, "structure_is_from": "the Materials Project"}, {"formula": "Bi2O3", "space_group": "P2_1/c", "share_of_atoms": 0.25, "formation_energy_eV_per_atom": -1.373, "structure_is_from": "the Materials Project"}, {"formula": "SrCrO4", "space_group": "P2_1/c", "share_of_atoms": 0.2, "formation_energy_eV_per_atom": -2.479, "structure_is_from": "the Materials Project"}, {"formula": "Cr2O3", "space_group": "R-3c", "share_of_atoms": 0.083, "formation_energy_eV_per_atom": -2.375, "structure_is_from": "the Materials Project"}], "energy_above_that_mixture_meV_per_atom": 40}, "structure": {"cell": {"a": 5.424, "b": 5.447, "c": 5.48, "alpha": 119.68, "beta": 119.13, "gamma": 90.44}, "sites": [["Sr", "1a", 0, 0, 0], ["Bi", "1a", 0.5302, 0.4714, 0.9632], ["Cr", "1a", 0.2438, 0.7559, 0.5099], ["Cr", "1a", 0.7504, 0.2566, 0.502], ["O", "1a", 0.0343, 0.5126, 0.567], ["O", "1a", 0.4506, 0.0344, 0.4892], ["O", "1a", 0.5037, 0.0704, 0.0135], ["O", "1a", 0.5326, 0.5421, 0.5657], ["O", "1a", 0.933, 0.9634, 0.4599], ["O", "1a", 0.9643, 0.4667, 0.0115]], "relaxed_in": "r²SCAN+U (U = 1 eV on Cr)", "before_relaxation": {"source": "a calculated one from the Alexandria database", "space_group": "R3", "cell": {"a": 5.565, "c": 13.756}, "sites": [["Sr", "3a", 0, 0, 0], ["Bi", "3a", 0, 0, 0.4752], ["Cr", "3a", 0, 0, 0.2552], ["Cr", "3a", 0, 0, 0.7575], ["O", "9b", 0.0015, 0.4184, 0.5109], ["O", "9b", 0.0175, 0.5682, 0.0183]]}}, "notes_on_the_results": {"notes": ["The lowest orders lie so close that the rougher and the final runs rank them differently, so the kind of order isn't decided.", "The crystal's relaxation began in space group R3 with 10 atoms in the primitive cell, and didn't keep that symmetry.", "Through its 12 O, Sr shares faces with 5 Bi and 8 Cr, an edge with 1 Bi, and corners with 12 Sr. Through its 10 O, Bi shares faces with 5 Sr and 5 Cr, edges with 1 Sr and 2 Cr, and corners with 8 Bi and 1 Cr. Through its 6 O, Cr1 shares faces with 4 Sr and 3 Bi, and corners with 1 Bi and 6 Cr (Cr–O–Cr 161 to 166°). Through its 6 O, Cr2 shares faces with 4 Sr and 2 Bi, edges with 2 Bi, and corners with 6 Cr (Cr–O–Cr 161 to 166°).", "Another structure of this formula, one from the Materials Project in space group R3, is level with the crystal, and has nearly the same volume.", "Against the structure on which the magnetic orders were first compared, the lowest one's relaxation strains the crystal by up to 1.5% and shifts atoms by up to 0.13 Å.", "Occupations of the d shells' natural orbitals, out of 1 for each spin, with U = 1 eV on Cr: Cr2, majority 0.98 × 2, 0.47, 0.40, 0.34 and minority 0.32, 0.29, 0.20, 0.15 × 2; Cr1, majority 0.98 × 2, 0.92, 0.31, 0.30 and minority 0.24 × 2, 0.12, 0.11 × 2.", "The electrons with a U may settle in several states, and this is the lowest that a search found in this cell. The orbitals with a U have less symmetry than the starting structure, and the atoms were free to follow.", "Spin–orbit coupling changes the gap by at most a third, and on average narrows the direct gaps by under a third of the least one, so the bands are taken not to be inverted by it."]}, "run_times": {"relaxation_and_ground_state": ["The learned potential PET-OMat, first guess at the structure, which DFT may not use (10 atoms): 16 s on 4 vCPUs (AMD EPYC).", "r²SCAN+U single point, 17 runs: from 10 s (10 atoms, 4×4×4 k-mesh, spin-polarised) to 83 s (10 atoms, 100 k-points, spin-polarised) on 4 vCPUs (Intel Xeon), summing to 11 min.", "r²SCAN+U single point, 11 runs (spin-polarised): from 7 s (20 atoms, 81 k-points, light settings) to 3.1 min (20 atoms, 500 k-points) on 16 vCPUs (Intel Xeon), summing to 8.7 min.", "r²SCAN+U search for the lowest filling of the orbitals, 3 runs (spin-polarised, light settings): from 21 s to 4.3 min (both of those: 10 atoms, 3×3×3 k-mesh) on 4 vCPUs (Intel Xeon), summing to 5.6 min.", "r²SCAN+U relaxation, 5 runs (spin-polarised): from 33 s (10 atoms, 7×7×7 k-mesh, 6 steps) to 4.4 min (20 atoms, 180 k-points, 22 steps) on 16 vCPUs (Intel Xeon), summing to 11 min.", "r²SCAN+U single point with band energies, 4 runs (20 atoms, spin-polarised): from 44 s (60 k-points, bands at 15 k-points) to 2.7 min (168 k-points, bands at 276 k-points) on 16 vCPUs (Intel Xeon), summing to 5.9 min.", "r²SCAN+U+SOC single point with band energies, 2 runs (20 atoms, 60 k-points): 2.4 min (bands at 15 k-points) and 2.4 min (with a search for the band edges over many further k-points) on 16 vCPUs (Intel Xeon).", "Together these used 9.3 vCPU-hours."]}}